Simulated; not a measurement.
{"formula": "Hf3TiO8", "space_group": "I-42m", "property": "Pockels effect", "method": {"name": "r²SCAN perturbation theory for χ⁽²⁾, the Raman tensors, the Born charges and the vibrations at Γ, in a clamped cell at 0 K and at low optical frequency", "program": "The DFT code, with our own scripts for combining those by Veithen, Gonze and Ghosez's formula", "known_error": "In our tests on ten bulk crystals with gaps over 1.5 eV in r²SCAN, a main entry was typically 16% from the measured one and 0.6 to 1.3 times it, but three or four times off against films of AlN and GaN, and other entries were rougher."}, "notes": ["r is in Voigt's notation, with x, y and z along a, b and c. Symmetry gives the entries that aren't listed, and all change sign in the inverted crystal.", "Each largest value is over all polarisations of the light and directions of the field. The field's sense, which isn't given, is the one that makes r positive, and its parts' signs follow that.", "A field E changes the refractive index n by −n³rE/2.", "The values leave out spin–orbit coupling.", "The remaining notes are on the crystal's structure and ground state.", "In a wide-gap oxide of Ti, V, Nb, Ta, Mo or W, the gap in r²SCAN is typically 0 to 15% below the measured edge of absorption, by our tests."], "caution": "Some of these results are doubtful; see the notes after them.", "values": {"largest_r_pm_per_V": 1.2, "largest_n3r_pm_per_V": 13.1, "largest_n3r_over_the_permittivity_along_the_field_pm_per_V": 0.42, "of_the_largest_r": {"light_polarised": "at θ = 47° from z and φ = 45° from x", "field": "at θ = 74° from z and φ = −135° from x", "electrons_part_pm_per_V": -0.2, "ions_part_pm_per_V": 1.4, "clamped_permittivity_along_the_field": 53.0, "vibrations_that_give_most": [{"frequency_cm-1": 81, "part_pm_per_V": 2.23, "kinetic_energy": "54% on O and 46% on Hf"}, {"frequency_cm-1": 141, "part_pm_per_V": -0.58, "kinetic_energy": "50% on Hf, 38% on O and 12% on Ti"}, {"frequency_cm-1": 538, "part_pm_per_V": 0.52, "kinetic_energy": "78% on O and 19% on Ti"}]}, "of_the_largest_n3r_over_the_permittivity": {"light_polarised": "at θ = 77° from z and φ = 45° from x", "field": "at θ = 9° from z and φ = −135° from x", "refractive_index": 2.27, "r_pm_per_V": 0.64, "electrons_part_pm_per_V": 0.18, "ions_part_pm_per_V": 0.46, "clamped_permittivity_along_the_field": 17.9, "vibrations_that_give_most": [{"frequency_cm-1": 253, "part_pm_per_V": 1.33, "kinetic_energy": "58% on O, 31% on Hf and 11% on Ti"}, {"frequency_cm-1": 467, "part_pm_per_V": -0.49, "kinetic_energy": "74% on O and 25% on Ti"}]}, "r_pm_per_V": {"r41": -1.16, "r63": 0.6}, "electrons_parts_pm_per_V": {"r41": 0.24, "r63": 0.21}, "ions_parts_pm_per_V": {"r41": -1.4, "r63": 0.39}, "refractive_indices_for_light_polarised": {"across c": 2.278, "along c": 2.147}}, "structure": {"cell": {"a": 5.012, "c": 10.408}, "sites": [["Hf", "2a", 0, 0, 0], ["Hf", "4d", 0, 0.5, 0.25], ["Ti", "2b", 0, 0, 0.5], ["O", "8i", 0.208, 0.208, 0.1572], ["O", "8i", 0.2238, 0.2238, 0.4084]], "relaxed_in": "r²SCAN", "starting_structure": "an ordered model of a disordered alloy, made by putting other elements into a structure from the Materials Project or the Crystallography Open Database and relaxing it with the learned potential PET-OMat"}, "ground_state": {"method": "r²SCAN", "program": "dft", "energy_above_hull_meV_per_atom": 35, "magnetic_order": "none"}, "notes_on_the_results": {"notes": ["The electrons' response keeps r²SCAN's own gap, which is about 4.1 eV on its k-mesh, though a mesh can miss the band edges. The cell is clamped, as above its acoustic resonances, so the part that a piezoelectric strain adds is left out.", "An error of 0.06 eV/Å² in the force constants could change the largest r by up to about 0.23 pm/V.", "The product n³r is largest for about the same light and field as r.", "The remaining notes are on the crystal's structure and ground state.", "In a separate calculation of its elastic constants at 0 K, a strain lowered the structure's energy, so it came out mechanically unstable. These values are for it undistorted."]}, "run_times": {"this_property": ["r²SCAN DFPT Raman tensors and χ⁽²⁾ with their ground state (12 atoms, 3×3×3 k-mesh, 4×4×4 k-mesh for the density and further k-points of its own for the field's response): 27 s on 16 vCPUs (AMD EPYC).", "r²SCAN DFPT Γ-point phonons, permittivity and Born charges with their ground state (12 atoms, 75 k-points, 75-point k-mesh for the density and further k-points of its own for the field's response): 20 s on 16 vCPUs (AMD EPYC).", "r²SCAN DFPT Γ-point phonons with their ground state (12 atoms, 288 k-points): 49 s on 16 vCPUs (AMD EPYC).", "Together these used 26 vCPU-minutes."]}}